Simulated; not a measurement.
{"formula": "KSb4F13", "space_group": "I-4", "property": "lattice thermal conductivity", "of": {"temperature_K": 600}, "method": {"name": "the phonons' Boltzmann equation with three-phonon, four-phonon and isotope scattering, and wave-like tunnelling between branches, on forces from r²SCAN", "program": "The DFT code, phono3py 4.13 and FourPhonon 1.3, with our own scripts for the force constants", "known_error": "In our tests near 300 K, some in PBEsol, crystals that were too anharmonic for this method or had imaginary modes came out at 0.3 to 4 times the measured value."}, "notes": ["The crystal is taken as perfectly ordered, and any mixing of its elements on one kind of site, as in a solid solution, would usually lower the conductivity, and greatly if their masses differ widely.", "An element's sites are numbered in the order in which the structure lists them.", "Wavevectors q are in the reciprocal axes of the conventional cell.", "The values leave out spin–orbit coupling.", "The remaining notes are on the crystal's structure and ground state.", "The gap of a halide in r²SCAN is typically 25 to 35% too narrow, by our tests."], "caution": "Some of these results are doubtful; see the notes after them.", "values": {"conductivity_W_per_m_K": null}, "structure": {"cell": {"a": 9.551, "c": 6.371}, "sites": [["K", "2a", 0, 0, 0], ["Sb", "8g", 0.0241, 0.2979, 0.497], ["F", "2c", 0, 0.5, 0.25], ["F", "8g", 0.0709, 0.8501, 0.6633], ["F", "8g", 0.0846, 0.3675, 0.9032], ["F", "8g", 0.0959, 0.7701, 0.2713]], "relaxed_in": "r²SCAN", "starting_structure": "a calculated one from the Materials Project"}, "ground_state": {"method": "r²SCAN", "program": "dft", "energy_above_hull_meV_per_atom": 0, "magnetic_order": "none"}, "notes_on_the_results": {"notes": ["The conductivity isn't settled, since at 600 K the calculated widths of its phonons are on average 34.3% of their frequencies, counting none as over 100%, and we trust this perturbation theory only up to 8%. Without four-phonon scattering, whose calculated rates are unsure once they are so high, the mean width would be 18.3%. The fitted force constants give no imaginary phonon.", "The solution itself came to 0.58 W/(m K), as a mean over directions. That and the figures below may be far off, and count as no values. In our tests, crystals that were too anharmonic mostly came out at 0.4 to 0.9 times their measured conductivities, but CuI at 4 times. The force constants were fitted to the forces in 78 randomly displaced supercells, with Born charges found by perturbation theory with r²SCAN.", "By direction, the solution came to 0.57 W/(m K) in the plane of a and b, and 0.60 along c.", "The heat capacity is 2.47 MJ/(m³ K). In displacements as large as classical thermal motion's, the cubic forces are 26% of the harmonic ones. The strongest bonds set that figure, which says little of a loosely held atom. Over all the modes, most of which carry little heat, the phonons' widths are on average 34.3% of their frequencies, and would be 18.3% without four-phonon scattering. Four-phonon collisions make 48% of the scattering of those that carry the heat.", "Half of the heat is carried by phonons below 33 cm⁻¹, and nine tenths below 455, in a spectrum that reaches 581 and whose widest gap runs from 306 to 452. Half is carried by free paths of over 0.30 nm, in modes that hold 1.1% of the heat capacity. Half is carried by phonons that are faster than 1.3 km/s, and half by those that live longer than 0.29 ps. These medians follow whichever modes still carry the heat, so more scattering can raise them.", "By frequency, in steps of 100 cm⁻¹ from zero, the shares of the heat are 69, 13, 8, 0, 4 and 6%. By branch, counted from the lowest at each wavevector, the first 6 carry 13, 22, 21, 3, 2 and 1%, and the other 48 together 39%.", "These are the 8 modes with the largest shares of the heat on this mesh of 350 wavevectors, each with its number of equivalent wavevectors, its frequency, speed and lifetime, and their joint share: branch 3 at q = (1/5, 0, 0), ×4, 20 cm⁻¹, 2.7 km/s, 1.5 ps, 6.8%; branch 3 at q = (0, 0, 1/7), ×2, 25 cm⁻¹, 3.2 km/s, 1.4 ps, 4.7%; branch 3 at q = (1/5, 0, 1/7), ×8, 30 cm⁻¹, 2.5 km/s, 0.59 ps, 3.8%; branch 2 at q = (1/5, 0, 1/7), ×8, 18 cm⁻¹, 1.7 km/s, 1.1 ps, 3.6%; branch 2 at q = (1/5, 0, 0), ×4, 12 cm⁻¹, 1.6 km/s, 2.1 ps, 3.4%; branch 1 at q = (1/5, 0, 0), ×4, 9 cm⁻¹, 1.7 km/s, 1.6 ps, 2.7%; branch 2 at q = (1/5, 1/5, 1/7), ×8, 22 cm⁻¹, 1.7 km/s, 0.88 ps, 2.4%; branch 1 at q = (1/5, 0, 1/7), ×8, 15 cm⁻¹, 1.6 km/s, 0.91 ps, 2.4%. The modes nearest Γ also stand for the longer waves that the mesh misses, so their shares, and those of the lowest frequencies, depend on the mesh. The four-phonon rates are sampled at random, so the lifetime and share of a mode that is scattered mostly that way can be far off.", "It would be 9% higher without four-phonon scattering, the same with one isotope of each element, and the same by relaxation times, which treat every collision as resisting the flow. Tunnelling between modes gives 91% of it, or 0.53 W/(m K), which is left out of the shares of the heat above. In grains of 100 nm, whose walls scatter every phonon, it is 0.58 W/(m K), or 100% as much. That includes 0.53 W/(m K) of tunnelling, which was calculated again with the walls' scattering added to the modes' widths. Of the heat in those grains, tunnelling aside, half is carried below 34 cm⁻¹ and nine tenths below 457, and the lowest three branches carry 55%. With tunnelling, the conductivity within such a grain is 0.56 W/(m K) along a, 0.56 along b and 0.60 along c. Tunnelling isn't calculated again for the mean values without four-phonon scattering and with one isotope of each element, but is held at 0.53 W/(m K).", "By the fitted force constants, the lowest optical mode at Γ is 52 cm⁻¹, with 60% of its kinetic energy on Sb and 37% on F (14% on F1 and 12% on F3); and the lowest mode of the waves that double the cell, at q = (1/2, 1/2, 0), is 27 cm⁻¹, with 68% of its kinetic energy on Sb and 28% on F. Under 40 cm⁻¹ the fit can be off by tens of cm⁻¹, and can hide a weak instability. A mode can be low because its atoms are heavy, so these shares needn't show which atom is held most loosely.", "At 600 K its phonons are strongly damped. Heat then also shifts their frequencies, which is left out, and can change the value by a third or more.", "A separate calculation of its harmonic spectrum, by frozen waves, found no imaginary mode at its own wavevectors."]}, "run_times": {"this_property": ["Drawing of randomly displaced supercells: 2 s on 4 vCPUs (AMD EPYC).", "r²SCAN single point, 70 runs: from 7 s (54 atoms, 2×2×2 k-mesh) to 23 s (90 atoms, 2×2×2 k-mesh) on 16 vCPUs (AMD EPYC), summing to 14 min.", "r²SCAN single point, 12 runs: from 16 s to 21 s (both of those: 54 atoms, 4 k-points) on 4 vCPUs (AMD EPYC), summing to 3.6 min.", "r²SCAN DFPT permittivity and Born charges with their ground state (18 atoms, 32 k-points, further k-points of its own for the field's response): 13 s on 16 vCPUs (AMD EPYC).", "phono3py and FourPhonon, phonon Boltzmann transport with three-phonon scattering and randomly sampled four-phonon processes, after a fit of force constants to given forces (18 atoms, 350 three-phonon q-points): 4.9 min on 16 vCPUs (Intel Xeon).", "Together these used 5.2 vCPU-hours."]}}